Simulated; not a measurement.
{"formula": "Hf4Ir5Zn", "space_group": "P4/mmm", "property": "electric field gradients and quadrupole couplings", "method": {"name": "r²SCAN", "program": "dft", "known_error": "These runs use's own PAW data, which differ from the ground state's."}, "notes": ["The gradients are for atoms at rest. Vzz is the tensor's principal value of largest size. A coupling is the size of eQVzz/h, for the isotope's tabulated quadrupole moment Q (Stone, IAEA, INDC(NDS)-0833, 2021). A site's number counts its element's sites in the structure's order.", "Spin–orbit coupling is left out, which can move the gradients at and beside Hf and Ir. In our tests it moved some heavy elements' by next to nothing, and Bi's in Bi₂Se₃ by over half."], "caution": "Some of these results are doubtful; see the notes after them.", "values": {"sites": {"Hf1": {"Vzz_1e21_V_per_m2": 5.73, "asymmetry": 0.0, "isotope": "177Hf", "quadrupole_coupling_size_MHz": 467, "highest_NQR_line_MHz": 100}, "Hf2": {"Vzz_1e21_V_per_m2": 6.43, "asymmetry": 0.0, "isotope": "177Hf", "quadrupole_coupling_size_MHz": 524, "highest_NQR_line_MHz": 112}, "Ir1": {"Vzz_1e21_V_per_m2": -7.93, "asymmetry": 0.0, "Vzz_axis": "along c (towards a neighbouring Ir)", "isotope": "191Ir", "quadrupole_coupling_size_MHz": 156, "highest_NQR_line_MHz": 78.2}, "Ir2": {"Vzz_1e21_V_per_m2": -9.59, "asymmetry": 0.0, "Vzz_axis": "along c (towards a neighbouring Ir)", "isotope": "191Ir", "quadrupole_coupling_size_MHz": 189, "highest_NQR_line_MHz": 94.6}, "Ir3": {"Vzz_1e21_V_per_m2": -18.6, "asymmetry": 0.0, "Vzz_axis": "along c (towards a neighbouring Ir)", "isotope": "191Ir", "quadrupole_coupling_size_MHz": 367, "highest_NQR_line_MHz": 184}, "Zn": {"Vzz_1e21_V_per_m2": -0.64, "asymmetry": 0.0, "isotope": "67Zn", "quadrupole_coupling_size_MHz": 1.89, "highest_NQR_line_MHz": 0.568}}}, "structure": {"cell": {"a": 3.325, "c": 15.111}, "sites": [["Hf", "2g", 0, 0, 0.1039], ["Hf", "2g", 0, 0, 0.3137], ["Ir", "1c", 0.5, 0.5, 0], ["Ir", "2h", 0.5, 0.5, 0.2046], ["Ir", "2h", 0.5, 0.5, 0.4073], ["Zn", "1b", 0, 0, 0.5]], "relaxed_in": "r²SCAN", "starting_structure": "a calculated one from the Alexandria database"}, "ground_state": {"method": "r²SCAN", "program": "dft", "energy_above_hull_meV_per_atom": 66, "magnetic_order": "none"}, "notes_on_the_results": {"notes": ["By Löwdin's projections in the DFT code, Ir1's d orbitals hold 8.01 electrons, and dxy + dx²−y² − (dxz + dyz)/2 − dz² is +0.10, with z along the axis of Vzz; Ir2's d orbitals hold 8.01 electrons, and dxy + dx²−y² − (dxz + dyz)/2 − dz² is +0.10, with z along the axis of Vzz; Ir3's d orbitals hold 8.17 electrons, and dxy + dx²−y² − (dxz + dyz)/2 − dz² is +0.08, with z along the axis of Vzz. These counts move charge from anions to cations, so they compare only between sites with like neighbours, and to about 0.03 electron. A positive imbalance makes Vzz more positive, but uneven p orbitals, which aren't counted, often outweigh it.", "The gradient at Ir1, Ir2 and Ir3 is less sure than the known error says.", "At Hf1, Hf2 and Zn, a coarser mesh of k-points may change the gradient by up to a quarter, or by 0.04 × 10²¹ V/m² where it is small."]}, "run_times": {"this_property": ["r²SCAN single point with electric field gradients (10 atoms, 2,400 k-points): 81 s on 4 vCPUs (Intel Xeon).", "r²SCAN single point with electric field gradients on a coarser k-mesh as a check (10 atoms, 1,176 k-points): 93 s on 4 vCPUs (Intel Xeon).", "r²SCAN single point (10 atoms, 512 k-points): 27 s on 4 vCPUs (AMD EPYC).", "Together these used 13 vCPU-minutes."]}}